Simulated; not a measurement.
{"formula": "TlCuNpBr6", "space_group": "P-31c", "property": "orbital make-up of the electronic states", "method": {"name": "r²SCAN+U+rVV10 (U = 3 eV on Cu), with Löwdin's projections of the states", "program": "our DFT code", "known_error": "In our tests on eleven compounds of Cr to Ni, VASP's U, which acts on other orbitals than our DFT code's, gave the d states 1 to 9 points more of the valence edge, in one made the lowest empty state another band's, and moved the d states' centre up by up to 0.4 eV and the anion's p down by up to 0.6 in the five where those were compared, while another choice of orbitals often changes a share by 10 to 60% of itself."}, "notes": ["Our DFT code projects the states on free atoms' orbitals, made orthogonal by Löwdin's method, and our own script averages over energy, so counts and shares are approximate.", "A shell's centre is the mean energy of the middle 80% of its filled states, over all its element's atoms, and its marks are the means around their 10% and 90% points. Its count includes its share of the bonds, so a formally empty shell has one too.", "Energies are from the valence-band top, and states are counted down to −12 eV, or −17 for Tl 6s, Tl 6p, Np 6d and Br 4p. A shell may have gaps between its marks, so its centre is a mean and needn't be a level. Weight in a distant band can pull a mark far out, and the centre too.", "The U lowers the filled states of the shell that it acts on and raises the empty ones, so these figures depend on its size.", "In reality the 5f states of Np are much changed by spin–orbit coupling and by correlation, which are left out, so their figures are only a rough guide.", "The shares of the highest filled and the lowest empty state are means over any states that are degenerate with them. Those within 0.3 eV can differ, since a flatter band nearby can outweigh that state.", "The rest of the states lies in shells that aren't named, such as most elements' outer s, or in no orbital, as between the atoms. Most metals' empty p shells aren't projected on, so their neighbours' counts and shares take in part of that weight.", "The d shell of Np is wide enough to take in part of the neighbours' states, so its weight in the filled states can be too high.", "These states are calculated without spin–orbit coupling, which would split Br 4p and Tl 6p.", "The remaining notes are on the crystal's structure and ground state.", "A partly filled 5f shell has several states in r²SCAN, and a calculation can end in one that is up to 0.1 eV per atom above the lowest, with another gap and another ranking of the magnetic orders.", "The ground state's moments on neptunium are the spins alone, without the orbital moments that spin–orbit coupling brings. The real moments on neptunium, and their order, may be quite different, or they may vanish.", "r²SCAN puts the filled 5f levels of neptunium too high and the empty ones too low, so the real gap may be much wider than r²SCAN's, as it was by 1.5 to 2 eV in our tests of three dioxides.", "r²SCAN+U+rVV10 can choose the wrong magnetic order, or give one to a crystal that really has none."], "caution": "The crystal's structure or ground state is in some doubt; see the notes after the results.", "structure": {"cell": {"a": 6.934, "c": 14.385}, "sites": [["Tl", "2b", 0, 0, 0], ["Cu", "2c", "1/3", "2/3", 0.25], ["Np", "2d", "2/3", "1/3", 0.25], ["Br", "12i", 0.0101, 0.3685, 0.1395]], "relaxed_in": "r²SCAN+U+rVV10 (U = 3 eV on Cu)", "starting_structure": "a calculated one from the Alexandria database"}, "values": {"filled_shells": {"Tl 6s": {"electrons_per_atom": 2.0, "centre_eV": -4.08, "lower_mark_eV": -5.4, "upper_mark_eV": -1.1}, "Tl 6p": {"electrons_per_atom": 0.8, "centre_eV": null, "lower_mark_eV": null, "upper_mark_eV": -1.4}, "Cu 3d": {"electrons_per_atom": 9.9, "centre_eV": -1.38, "lower_mark_eV": -3.0, "upper_mark_eV": -0.3}, "Np 6d": {"electrons_per_atom": 2.1, "centre_eV": null, "lower_mark_eV": null, "upper_mark_eV": -2.1}, "Np 5f": {"electrons_per_atom": 3.9, "centre_eV": -1.42, "lower_mark_eV": -2.6, "upper_mark_eV": -0.9}, "Br 4p": {"electrons_per_atom": 5.3, "centre_eV": -2.7, "lower_mark_eV": -4.0, "upper_mark_eV": -1.3}}, "shares_within_0.3_eV_of_the_valence_band_top_percent": {"Cu 3d": 50, "Br 4p": 40, "Np 5f": 4, "Tl 6s": 3, "Tl 6p": 1, "Np 6d": 1, "the rest": 1}, "shares_within_0.3_eV_of_the_conduction_band_bottom_percent": {"Np 5f": 83, "Br 4p": 14, "Cu 3d": 1, "Tl 6p": 1, "the rest": 1}, "shares_of_the_highest_filled_state_percent": {"Br 4p": 44, "Cu 3d": 39, "Np 5f": 10, "Tl 6s": 7, "the rest": 1}, "shares_of_the_lowest_empty_state_percent": {"Np 5f": 86, "Br 4p": 10, "Tl 6p": 1, "Cu 3d": 1, "the rest": 2}, "other_spins_edge_below_the_valence_band_top_eV": 0.03, "other_spins_edge_above_the_conduction_band_bottom_eV": 0.66, "top_and_bottom_have_opposite_spins": false}, "ground_state": {"method": "r²SCAN+U+rVV10", "program": "our DFT code", "energy_above_hull_meV_per_atom": 56, "magnetic_order": "ferromagnetic", "kind_of_order_is_decided_in_this_method": false}, "notes_on_the_results": {"notes": ["Part of Tl 6p lies far down, among the s bands, which pull its lower mark down to −14.8 eV, and can pull its centre too, which comes out at −5.20 eV, so neither is given as a value.", "Part of Np 6d lies far down, among the s bands, which pull its lower mark down to −14.9 eV, and can pull its centre too, which comes out at −4.97 eV, so neither is given as a value.", "The remaining notes are on the crystal's structure and ground state.", "The magnetic order is undecided, since the lowest states are too close to rank with confidence."]}, "run_times": {"this_property": ["Our DFT code, r²SCAN+U+rVV10 single point with density of states (18 atoms, 75 k-points, 324-point k-mesh for the density of states, spin-polarised): 62 s on 16 vCPUs (AMD EPYC)."]}}